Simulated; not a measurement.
{"series": "The residual resistivity of Cu (fcc) with defects, about 3 for each 100 of all the crystal's sites", "what_changes": "the defect", "about": "These values are gathered from the members' own records, and the series may have further members that aren't given here. A pair of members is compared in the methods that have both. The methods disagree on it if two put it in opposite orders, each by more than any stated margin, and it's otherwise too close to tell if one is within that margin. Signs are counted likewise. A percentage is null where the mean size is within the margin. Agreement between methods doesn't show that they're right.", "quantities": [{"quantity": "the residual resistivity, in µΩ·cm", "methods_and_checks": [{"for": ["Al on sites of Cu", "Ar on sites of Cu", "As on sites of Cu", "Br on sites of Cu", "Cl on sites of Cu", "Co on sites of Cu", "F on sites of Cu", "Ga on sites of Cu", "Ge on sites of Cu", "Hf on sites of Cu", "I on sites of Cu", "Ir on sites of Cu", "Mn on sites of Cu", "Mo on sites of Cu", "Nb on sites of Cu", "P on sites of Cu", "Pt on sites of Cu", "Re on sites of Cu", "Rh on sites of Cu", "Ru on sites of Cu", "S on sites of Cu", "Sb on sites of Cu", "Si on sites of Cu", "Ta on sites of Cu", "Ti on sites of Cu", "W on sites of Cu", "Zr on sites of Cu"], "about": "The Kubo–Greenwood formula on plane-wave DFT in VASP, with our own extrapolation from an added scattering rate η to none, in three random supercells of about 200 sites, with their atoms at rest after relaxations by a learned potential and then PBEsol. The cells' scatter leaves a value unsure by several per cent or more, in all the methods alike, so close members' order is unsure. We didn't calculate whether a crystal would hold so much disorder. We compared about 680 of our results with about 3 defects for each 100 sites, in PBEsol, with the dilute limit by another method and program, which they needn't match exactly. In hosts with ample carriers, about 530 defects with no spin gave a median of 0.99 times that limit, with four fifths between 0.78 and 1.22 times, and all between 0.3 and 2.5. Another 70 weak scatterers, whose limit is under 5 µΩ·cm, gave 0.8 to 2.3 times, and 34 that were run with spin 0.2 to 1.9. In semimetals and other hosts with few carriers, 46 gave 0.1 to 3.3 times. That leaves out the cases that we call unresolved and ten whose guests lay in another place, and no larger amount was compared. The functionals share these errors, so their spread is no bound on them. This method narrowly passed its lab check on crystals. r²SCAN (or PBEsol, for three with moments) was off by a factor of 1.32 on average, where our limit for passing is 1.35, against the measured residual resistivities of 21 crystals with 2 to 26% of vacancies or solutes. It gave 0.6 to 1.3 times the measured value, but 3.5 times for one nitride whose perfect crystal is unstable. It put in the right order all ten pairs that differ only in amount, and whose measured values differ by over 20%. None had interstitials or exchanged atoms, and none was of NiAl, TiN, Ru, Mo, Rh or Ir."}, {"for": ["B between the sites", "C between the sites", "H between the sites", "N between the sites", "O between the sites"], "about": "The Kubo–Greenwood formula on plane-wave DFT in VASP, with our own extrapolation from an added scattering rate η to none, in three random supercells of about 200 sites, with their atoms at rest after relaxations by a learned potential and then PBEsol. That potential alone chose the place between the sites. The cells' scatter leaves a value unsure by several per cent or more, in all the methods alike, so close members' order is unsure. We didn't calculate whether a crystal would hold so much disorder. We compared about 680 of our results with about 3 defects for each 100 sites, in PBEsol, with the dilute limit by another method and program, which they needn't match exactly. In hosts with ample carriers, about 530 defects with no spin gave a median of 0.99 times that limit, with four fifths between 0.78 and 1.22 times, and all between 0.3 and 2.5. Another 70 weak scatterers, whose limit is under 5 µΩ·cm, gave 0.8 to 2.3 times, and 34 that were run with spin 0.2 to 1.9. In semimetals and other hosts with few carriers, 46 gave 0.1 to 3.3 times. That leaves out the cases that we call unresolved and ten whose guests lay in another place, and no larger amount was compared. The functionals share these errors, so their spread is no bound on them. This method narrowly passed its lab check on crystals. r²SCAN (or PBEsol, for three with moments) was off by a factor of 1.32 on average, where our limit for passing is 1.35, against the measured residual resistivities of 21 crystals with 2 to 26% of vacancies or solutes. It gave 0.6 to 1.3 times the measured value, but 3.5 times for one nitride whose perfect crystal is unstable. It put in the right order all ten pairs that differ only in amount, and whose measured values differ by over 20%. None had interstitials or exchanged atoms, and none was of NiAl, TiN, Ru, Mo, Rh or Ir."}], "members": [{"member": "Al on sites of Cu", "r²SCAN": 2.8, "PBEsol": 2.7, "LDA": 2.7}, {"member": "Ar on sites of Cu", "note": "In the relaxation up to 26% of a cell's atoms on sites moved by over 0.6 Å, so the lattice has partly rebuilt itself, and the name says only how it began. A cell changed its shape by 6%, which a film's surroundings might not allow.", "r²SCAN": 14.7, "PBEsol": 14.5, "LDA": 14.4}, {"member": "As on sites of Cu", "r²SCAN": 15.2, "PBEsol": 14.7, "LDA": 14.8}, {"member": "B between the sites", "r²SCAN": 12.4, "PBEsol": 12.1, "LDA": 12.2}, {"member": "Br on sites of Cu", "r²SCAN": 22.0, "PBEsol": 21.9, "LDA": 21.8}, {"member": "C between the sites", "r²SCAN": 21.8, "PBEsol": 21.4, "LDA": 21.5}, {"member": "Cl on sites of Cu", "r²SCAN": 20.6, "PBEsol": 20.5, "LDA": 20.4}, {"member": "Co on sites of Cu", "note": "In r²SCAN the cells differ so much that the value is over 15% unsure. Its moments began parallel, and its electrons' spins never flip. Unaligned moments or spin–orbit coupling could raise the value, perhaps severalfold, as in PBEsol one spin conducts 20 times as well as the other. r²SCAN tends to overestimate metals' moments. The methods differ by over 30%.", "PBEsol": 2.8, "r²SCAN": 0.36, "LDA": 4.9}, {"member": "F on sites of Cu", "note": "In the relaxation up to 3 of a cell's atoms on sites moved by over 0.6 Å, so many of its defects may have changed their form, and the name says only how they began.", "r²SCAN": 11.5, "PBEsol": 11.4, "LDA": 11.4}, {"member": "Ga on sites of Cu", "r²SCAN": 3.0, "PBEsol": 2.9, "LDA": 2.9}, {"member": "Ge on sites of Cu", "r²SCAN": 7.6, "PBEsol": 7.4, "LDA": 7.4}, {"member": "H between the sites", "r²SCAN": 3.9, "PBEsol": 3.5, "LDA": 3.5}, {"member": "Hf on sites of Cu", "r²SCAN": 25.1, "PBEsol": 25.7, "LDA": 26.0}, {"member": "I on sites of Cu", "r²SCAN": 22.0, "PBEsol": 21.6, "LDA": 21.5}, {"member": "Ir on sites of Cu", "r²SCAN": 13.8, "PBEsol": 14.0, "LDA": 14.0}, {"member": "Mn on sites of Cu", "note": "Its moments are collinear, in the lowest order of one or two starts, and its electrons' spins never flip. Unaligned moments or spin–orbit coupling could raise the value. r²SCAN tends to overestimate metals' moments. The methods differ by over 30%. It rests on only 2 of the three cells. ", "PBEsol": 6.0, "r²SCAN": 3.6, "LDA": 7.4}, {"member": "Mo on sites of Cu", "note": "In PBEsol, r²SCAN and LDA the cells differ so much that the value is over 15% unsure. Its moments began parallel, and its electrons' spins never flip. Unaligned moments or spin–orbit coupling could raise the value. r²SCAN tends to overestimate metals' moments.", "PBEsol": 40.9, "r²SCAN": 40.4, "LDA": 41.1}, {"member": "N between the sites", "r²SCAN": 26.5, "PBEsol": 26.3, "LDA": 26.3}, {"member": "Nb on sites of Cu", "r²SCAN": 39.7, "PBEsol": 39.8, "LDA": 40.0}, {"member": "O between the sites", "r²SCAN": 18.7, "PBEsol": 18.5, "LDA": 18.6}, {"member": "P on sites of Cu", "r²SCAN": 16.7, "PBEsol": 16.2, "LDA": 16.2}, {"member": "Pt on sites of Cu", "note": "Spin–orbit coupling, which these values lack, raised the resistivity of a lone defect of their sort by 16% in our other runs.", "r²SCAN": 4.1, "PBEsol": 4.2, "LDA": 4.2}, {"member": "Re on sites of Cu", "r²SCAN": 37.5, "PBEsol": 37.6, "LDA": 37.5}, {"member": "Rh on sites of Cu", "r²SCAN": 9.4, "PBEsol": 9.6, "LDA": 9.7}, {"member": "Ru on sites of Cu", "note": "In r²SCAN, PBEsol and LDA the cells differ so much that the value is over 15% unsure.", "r²SCAN": 23.2, "PBEsol": 23.3, "LDA": 23.3}, {"member": "S on sites of Cu", "r²SCAN": 22.2, "PBEsol": 21.9, "LDA": 21.9}, {"member": "Sb on sites of Cu", "r²SCAN": 11.3, "PBEsol": 11.0, "LDA": 11.0}, {"member": "Si on sites of Cu", "r²SCAN": 7.9, "PBEsol": 7.5, "LDA": 7.5}, {"member": "Ta on sites of Cu", "r²SCAN": 36.2, "PBEsol": 36.5, "LDA": 36.8}, {"member": "Ti on sites of Cu", "r²SCAN": 27.8, "PBEsol": 28.4, "LDA": 28.7}, {"member": "W on sites of Cu", "note": "In r²SCAN, PBEsol and LDA the cells differ so much that the value is over 15% unsure.", "r²SCAN": 41.0, "PBEsol": 41.4, "LDA": 41.6}, {"member": "Zr on sites of Cu", "r²SCAN": 29.8, "PBEsol": 30.0, "LDA": 30.0}], "agreement": {"margin": 2.0, "all methods": {"on_each_member's_sign": {"agree": 31, "disagree": 0, "too_close_to_tell": 1}, "on_each_pair's_order": {"agree": 442, "disagree": 1, "too_close_to_tell": 53}}, "PBEsol against r²SCAN": {"on_each_member's_sign": {"agree": 31, "disagree": 0, "too_close_to_tell": 1}, "on_each_pair's_order": {"agree": 442, "disagree": 0, "too_close_to_tell": 54}, "mean_difference": 0.107, "mean_absolute_difference_as_percent_of_the_mean_size": 2.2, "mean_absolute_difference_in_changes_between_members_as_percent_of_their_mean_size": 4.5}, "LDA against r²SCAN": {"on_each_member's_sign": {"agree": 31, "disagree": 0, "too_close_to_tell": 1}, "on_each_pair's_order": {"agree": 442, "disagree": 1, "too_close_to_tell": 53}, "mean_difference": 0.264, "mean_absolute_difference_as_percent_of_the_mean_size": 3.0, "mean_absolute_difference_in_changes_between_members_as_percent_of_their_mean_size": 6.5}}}]}